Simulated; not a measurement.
{"formula": "KTm2Cu3Se5", "space_group": "Cmcm", "property": "Bader charges", "method": {"name": "r²SCAN, with Bader's analysis of the density", "program": "our DFT code", "known_error": "In our tests on ten compounds of lanthanides with 4f in the core, our DFT code's charge on the lanthanide was 0.03 to 0.08 e higher than VASP's, and no other element's differed by more."}, "notes": ["Sites are numbered by element in the order of the structure's list, and are given only where an element's atoms differ by 0.05 e or more.", "A Bader charge is not an oxidation state: in a salt it's usually smaller, and in an alloy it also counts how the atoms share the space.", "Our own script averages the atoms' charges, and gives any maximum of the density on a bond between two like atoms of a non-metal or metalloid to those atoms.", "The remaining notes are on the crystal's structure and ground state.", "Tm is calculated as trivalent, with its 4f electrons held in the core, so their moment and levels are left out. Its PAW file is pslibrary's, regenerated with an added f projector that was set by agreement with VASP.", "Tm's empty 4f level may really lie below the conduction band, and narrow the gap.", "r²SCAN puts Cu's and Ag's filled d levels too high, so such a compound's gap is typically 0.6 to 1.1 eV too narrow, and can close."], "values": {"mean_charges_e": {"K": 0.83, "Tm": 1.87, "Cu": 0.35, "Se": -1.12}, "charges_of_unlike_sites_e": {"Se1": -1.09, "Se2": -1.16, "Se3": -1.1}, "mean_basin_volumes_Å3": {"K": 20.8, "Tm": 14.7, "Cu": 14.6, "Se": 29.8}}, "structure": {"cell": {"a": 4.061, "b": 14.281, "c": 16.764}, "sites": [["K", "4c", 0, 0.0619, 0.25], ["Tm", "8f", 0, 0.1926, 0.5935], ["Cu", "4c", 0, 0.3408, 0.25], ["Cu", "8f", 0, 0.4168, 0.5288], ["Se", "4c", 0, 0.7497, 0.25], ["Se", "8f", 0, 0.166, 0.0711], ["Se", "8f", 0, 0.4397, 0.1193]], "relaxed_in": "r²SCAN", "starting_structure": "a calculated one from the Materials Project"}, "ground_state": {"method": "r²SCAN", "program": "our DFT code", "energy_above_hull_meV_per_atom": 6, "magnetic_order_without_4f_moments": "none"}, "run_times": {"this_property": ["Our DFT code, r²SCAN single point with Bader charges (22 atoms, 96 k-points): 32 s on 16 vCPUs (AMD EPYC)."]}}